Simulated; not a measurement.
{"formula": "SrAu2Al3", "space_group": "C2/m", "property": "relaxed structure and formation energy", "method": {"name": "r²SCAN", "program": "our DFT code", "known_error": "On alloys and other crystals with few anions or none in our tests, it missed measured formation enthalpies by 0.05 eV per atom and volumes by 1.5% on average. Its competing phases and elements may have used any of our builds. Put on one zero, their energies agreed within 0.13 meV per atom in nine of ten, but about one magnetic run in fifty ended in another state."}, "notes": ["A learned potential took the relaxation's first steps, and DFT finished it. No distortion of lower symmetry was looked for, except any that an order of spins or orbitals brings, so the crystal may be unstable against one.", "The values with spin–orbit coupling rest on a further run, with no atom moved. All the others leave it out. In our tests on six compounds, our DFT code and VASP differed by 0.01 eV per atom on average in the coupling's effect on the formation energy.", "The hull is built from a list of measured and predicted phases of these elements, in the same method. Most of those were relaxed by a learned potential and then loosely by DFT, which in a few left the potential's cell as it was.", "In our tests the cohesive energies of 22 transition metals missed by 0.4 eV per atom on average, and a compound carries its elements' errors in proportion.", "The states at the Fermi level are averaged over about 0.1 eV.", "A label such as Sr1 counts that element's sites, in the structure's order.", "The formation energy is relative to fcc Sr (ferromagnetic in r²SCAN, unlike the real metal; the moments lower that metal by about 8 meV per Sr atom), fcc Au and fcc Al.", "Our list of phases has no other structure of this formula, so none was compared."], "values": {"formation_energy_eV_per_atom": -0.608, "energy_above_hull_meV_per_atom": 25, "cohesive_energy_eV_per_atom": 3.84, "band_gap_eV": 0.0, "states_at_fermi_level_per_eV_per_atom": 0.37, "unenhanced_sommerfeld_coefficient_mJ_per_K2_per_mol_of_atoms": 0.87, "density_g_per_cm3": 7.65, "volume_Å3_per_atom": 20.34, "magnetic_order": "none", "formation_energy_with_spin_orbit_eV_per_atom": -0.635, "band_gap_with_spin_orbit_eV": 0.0, "states_at_fermi_level_with_spin_orbit_per_eV_per_atom": 0.36, "dimensions_of_bonding": 3, "is_polar": false, "nearest_neighbours_Å": {"Au–Al": 2.54, "Sr–Au": 3.27, "Sr–Al": 3.29}, "neighbours": {"Sr1": "6 Au (4 at 3.27 and 2 at 3.29 Å) and 10 Al (4 at 3.37, 2 at 3.66 and 4 at 3.71 Å)", "Sr2": "11 Al at 3.29 to 3.83 Å and 6 Au (2 at 3.34 and 4 at 3.35 Å)", "Au1": "6 Al (1 at 2.65, 3 at 2.66 and 2 at 2.67 Å) and 3 Sr (1 at 3.29 and 2 at 3.35 Å)", "Au2": "7 Al at 2.54 to 2.73 Å, 1 Au at 3.18 Å and 2 Sr at 3.35 Å", "Au3": "5 Al at 2.67 to 2.81 Å, 1 Au at 3.18 Å and 4 Sr (2 at 3.27 and 2 at 3.34 Å)", "Al1": "4 Au (2 at 2.63 and 2 at 2.81 Å), 4 Al at 2.80 Å and 4 Sr at 3.61 Å", "Al2": "4 Au (2 at 2.67 and 2 at 2.73 Å), 6 Al (3 at 2.80 to 2.81 and 3 at 3.31 to 3.60 Å) and 3 Sr (1 at 3.29, 1 at 3.56 and 1 at 3.66 Å)", "Al3": "4 Au (1 at 2.54, 2 at 2.64 and 1 at 2.66 Å), 5 Al (1 at 2.81, 2 at 2.94 and 2 at 3.20 Å) and 3 Sr (2 at 3.43 and 1 at 3.76 Å)", "Al4": "4 Au (1 at 2.65, 2 at 2.66 and 1 at 2.73 Å), 1 Al at 2.74 Å and 5 Sr (2 at 3.43, 2 at 3.71 and 1 at 3.83 Å) [2 more Al at 3.36 Å]", "Al5": "4 Au (1 at 2.58, 2 at 2.67 and 1 at 2.70 Å), 5 Al (1 at 2.74, 2 at 2.94 and 2 at 3.31 Å) and 3 Sr (2 at 3.37 and 1 at 3.48 Å)"}, "lowest_mixture_of_other_formulas": [{"formula": "Sr4Au9Al13", "space_group": "P-6m2", "share_of_atoms": 0.722, "formation_energy_eV_per_atom": -0.638, "structure_is_by_analogy": true}, {"formula": "SrAuAl3", "space_group": "I4mm", "share_of_atoms": 0.139, "formation_energy_eV_per_atom": -0.539, "structure_is_by_analogy": true}, {"formula": "SrAu2Al2", "space_group": "I4/mmm", "share_of_atoms": 0.139, "formation_energy_eV_per_atom": -0.701, "structure_is_from": "OQMD"}], "energy_above_that_mixture_meV_per_atom": 25}, "structure": {"cell": {"a": 17.054, "b": 4.275, "c": 10.475, "beta": 106.53}, "sites": [["Sr", "2a", 0, 0, 0], ["Sr", "4i", 0.1559, 0, 0.7063], ["Au", "4i", 0.1999, 0, 0.1256], ["Au", "4i", 0.3558, 0, 0.5451], ["Au", "4i", 0.4765, 0, 0.223], ["Al", "2d", 0, 0.5, 0.5], ["Al", "4i", 0.0445, 0, 0.3632], ["Al", "4i", 0.2124, 0, 0.3849], ["Al", "4i", 0.3291, 0, 0.0324], ["Al", "4i", 0.369, 0, 0.797]], "relaxed_in": "r²SCAN", "before_relaxation": {"source": "a calculated one from the Alexandria database", "space_group": "C2/m", "cell": {"a": 17.2, "b": 4.289, "c": 10.551, "beta": 105.94}, "sites": [["Sr", "2a", 0, 0, 0], ["Sr", "4i", 0.1559, 0, 0.705], ["Au", "4i", 0.2, 0, 0.1254], ["Au", "4i", 0.355, 0, 0.5425], ["Au", "4i", 0.4745, 0, 0.22], ["Al", "2d", 0, 0.5, 0.5], ["Al", "4i", 0.0443, 0, 0.3608], ["Al", "4i", 0.2123, 0, 0.3833], ["Al", "4i", 0.3296, 0, 0.033], ["Al", "4i", 0.3706, 0, 0.7966]]}}, "notes_on_the_results": {"notes": ["The relaxed crystal is itself among the listed phases, one from Alexandria.", "No lower state came from starting with parallel spins."]}, "run_times": {"relaxation_and_ground_state": ["The learned potential PET-MAD, first guess at the structure, which DFT may not use (18 atoms): 11 s on 4 vCPUs (Intel Xeon).", "Our DFT code, r²SCAN single point, 3 runs (18 atoms, spin-polarised): from 17 s (36 k-points) to 29 s (96 k-points, light settings) on 4 vCPUs, summing to 72 s.", "Our DFT code, r²SCAN single point, 2 runs (18 atoms): 11 s (96 k-points, light settings) and 22 s (288 k-points) on 16 vCPUs (AMD EPYC).", "Our DFT code, r²SCAN relaxation (18 atoms, 120 k-points, 5 steps): 44 s on 4 vCPUs (Intel Xeon 6975P-C).", "Our DFT code, r²SCAN relaxation (18 atoms, 288 k-points, 4 steps): 22 s on 16 vCPUs (AMD EPYC).", "Our DFT code, r²SCAN single point with band energies (18 atoms, 120 k-points, bands at 204 k-points): 53 s on 4 vCPUs (Intel Xeon 6975P-C).", "Our DFT code, r²SCAN single point with density of states (18 atoms, 60 k-points, 480-point k-mesh for the density of states): 20 s on 16 vCPUs (AMD EPYC).", "Our DFT code, r²SCAN+SOC single point with density of states (18 atoms, 60 k-points, 480-point k-mesh for the density of states): 45 s on 16 vCPUs (AMD EPYC).", "Together these used 44 vCPU-minutes."]}}